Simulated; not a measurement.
{"formula": "La2Rh5P2", "space_group": "P4/mmm", "property": "plasma frequency and Fermi velocity", "method": {"name": "r²SCAN", "program": "The DFT code and BoltzTraP2 26.3.1", "known_error": "In our tests on 28 metals, its plasma frequencies missed the measured ones by 13% in the median and were mostly too high, most of all in the magnets Fe and FeSn, at 1.7 and 2.6 times the measured."}, "notes": ["BoltzTraP2 interpolated the bands from 126 irreducible k-points. The sums over the Fermi surface are at 300 K, without spin–orbit coupling. The plasma frequency is Drude's, unscreened. All electrons are taken to have one mean free path λ, which isn't calculated. Correlations that make electrons heavier are left out."], "values": {"plasma_frequency_eV": 3.31, "rms_fermi_velocity_1e5_m_per_s": 5.51, "resistivity_times_mean_free_path_1e-16_ohm_m2": 26.7, "lowest_plasma_frequency_eV": 3.28, "highest_plasma_frequency_eV": 3.38, "resistivity_times_mean_free_path_along_best_axis_1e-16_ohm_m2": 26.0, "resistivity_times_mean_free_path_along_worst_axis_1e-16_ohm_m2": 28.1}, "structure": {"cell": {"a": 4.17, "c": 9.088}, "sites": [["La", "1a", 0, 0, 0], ["La", "1b", 0, 0, 0.5], ["Rh", "1c", 0.5, 0.5, 0], ["Rh", "4i", 0, 0.5, 0.2396], ["P", "2h", 0.5, 0.5, 0.339]], "relaxed_in": "r²SCAN", "starting_structure": "a calculated one from the Alexandria database"}, "ground_state": {"method": "r²SCAN", "program": "dft", "energy_above_hull_meV_per_atom": 46, "magnetic_order": "none"}, "notes_on_the_results": {"notes": ["The plasma frequency is 3.28 eV in the ab plane and 3.38 along c, with a root mean square of 3.31. On their own k-mesh, these sums have 0.24 states per eV and atom at the Fermi level.", "The resistivity times λ is 26.0 × 10⁻¹⁶ Ω m² in the ab plane and 28.1 along c, with a harmonic mean of 26.7."]}, "run_times": {"this_property": ["r²SCAN single point with band energies, 2 runs (9 atoms, 294 k-points): 28 s (bands at 60 k-points) and 33 s (bands at 126 k-points) on 4 vCPUs (Intel Xeon).", "r²SCAN single point with band energies (9 atoms, 294 k-points, bands at 320 k-points): 11 s on 16 vCPUs (Intel Xeon).", "BoltzTraP2, band interpolation and Boltzmann transport, 2 runs (9 atoms, 6 bands): 5 s (60 irreducible k-points) and 5 s (126 irreducible k-points) on 4 vCPUs (Intel Xeon).", "Together these used 7.7 vCPU-minutes."]}}